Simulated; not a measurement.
{"material": "amorphous Sb₂₉Ge₂₃S₂₄Se₂₄", "nominal_atomic_percent": {"Ge": 23.0, "S": 24.0, "Sb": 29.0, "Se": 24.0}, "how_its_cells_were_made": "A learned potential (a NEP) cooled 6 melts of about 100 atoms (starting temperature 1200 K) at 0.7 K/ps, under 0.3 GPa, and another, PET-MAD, annealed them. VASP, in r²SCAN+rVV10 without spin, then relaxed each glass's atoms and volume at 0 K. The melts were cooled under a load, which was chosen to bring six trial glasses near their measured densities. So fast a quench leaves more disorder than a real glass has, and the composition may really crystallise or unmix.", "cells": 6, "density": {"method": "The volume that VASP's r²SCAN+rVV10 gave after the learned potential's quench.", "known_error": "It was about 4% under the measured density in 32 chalcogenide glasses and films.", "g_per_cm3": 4.59}, "thermal_conductivity": {"method": "Calculated by the harmonic theory of Allen and Feldman, in r²SCAN+rVV10 without spin, by our plane-wave PAW DFT code. That relaxed each cell's atoms again at its volume, to 0.003 eV/Å, and found its force constants by perturbation theory, at 300 eV and Γ. They were interpolated to 4×4×4 wavevectors, with the long-ranged forces of the Born charges. Those forces are left out in cell 4, where the filled and empty levels at that k-point, which may be a defect's, lie within 0.5 eV, and the levels there are smeared by 0.05 eV. A mode's diffusivity sums its couplings to the others by the heat flux, and we gave that sum's delta function a Gaussian's standard deviation of 0.41 to 0.46 meV, which is four spacings of the lower half of the modes. The modes have Bose–Einstein statistics, and the structure is frozen at every temperature. Anharmonicity, the long free paths of sound waves, any electrons' heat and a film's interfaces are left out.", "known_error": "It usually reads low, and it failed its check on changes. For about 35 chalcogenide glasses and films at room temperature, it gave a median of about 0.75 of the measured value, and 0.6 to 1.15 for eight in ten. Most bulk selenides read about 0.7, as did Ge₂Sb₂Te₅, the best-measured film, while one laboratory's films and two Te-rich glasses mostly read high. It followed the changes among bulk Ge–Ga–Se glasses, but among like tellurides it did worse than assuming none. Other temperatures are unchecked, and many such glasses soften or crystallise below 600 K.", "numerical_tests": "In tests on about ten chalcogenide cells, another k-point moved the value at 300 K by up to 4%, and the recommended 500 eV by about 1% at most. Leaving out the Born charges' forces lowered it by 2 to 6%. VASP's force constants, with our own sum, gave 7% more in one cell. Twice the atoms moved GeSe₂'s by −1 ± 3%.", "at_300_k_w_per_m_k": 0.164, "its_standard_error_over_the_cells": 0.004, "by_cell_at_300_k_w_per_m_k": {"1": 0.182, "2": 0.164, "3": 0.161, "4": 0.154, "5": 0.167, "6": 0.156}, "thermal_diffusivity_at_300_k_mm2_per_s": 0.12, "by_temperature_w_per_m_k": {"100 K": 0.146, "150 K": 0.156, "200 K": 0.16, "250 K": 0.163, "300 K": 0.164, "400 K": 0.165, "500 K": 0.166, "600 K": 0.166}}, "minimum_thermal_conductivity": {"method": "Cahill and Pohl's formula, for comparison, with the speeds of sound from Voigt's averages of VASP's r²SCAN+rVV10 elastic constants. For those a learned potential proposed how the ions follow a strain.", "known_error": "It reads high. For about 35 chalcogenides, the value at 300 K was a median 1.3 times the measured one, and 1.1 to 2.1 for eight in ten. Such cells' Young's moduli average about 14% under the measured ones, so the speeds are probably a little low.", "longitudinal_and_transverse_speeds_km_per_s": [2.58, 1.4], "at_300_k_w_per_m_k": 0.32, "at_high_temperature_w_per_m_k": 0.32}, "thermodynamics": {"method": "Our harmonic sums over the same r²SCAN+rVV10 modes of our DFT code, at constant volume.", "known_error": "They weren't checked against measurements. They leave out anharmonicity, expansion, the glass transition and the configurational entropy.", "heat_capacity_j_per_g_k": {"100 K": 0.214, "150 K": 0.257, "200 K": 0.279, "250 K": 0.291, "300 K": 0.298, "400 K": 0.306, "500 K": 0.31, "600 K": 0.312}, "vibrational_entropy_at_300_k_j_per_k_and_mole_of_atoms": 39.5, "zero_point_energy_mev_per_atom": 28.6}, "vibrations": {"method": "Our sums over the same harmonic r²SCAN+rVV10 modes and Allen–Feldman diffusivities of our DFT code, with the cells pooled. A participation ratio is 1 where all atoms share a mode's energy equally.", "known_error": "They weren't checked against measurements. In four cells of various glasses, VASP's wavenumbers agreed within about 5 cm⁻¹ (root mean square). So small a cell describes the lowest band poorly, and overstates a localised mode's participation ratio.", "columns": ["per cent of the modes", "their mean diffusivity in mm²/s", "per cent of the conductivity at 300 K", "their mean participation ratio at Γ", "per cent of the infrared intensity at Γ, by the Born charges of cells 1, 2, 3, 5 and 6"], "by_wavenumber_per_cm": {"0 to 50": [13.9, 0.333, 41.1, 0.41, 2.4], "50 to 100": [24.5, 0.168, 36.3, 0.42, 7.9], "100 to 150": [17.2, 0.083, 12.4, 0.3, 12.1], "150 to 200": [15.6, 0.041, 5.4, 0.17, 14.7], "200 to 250": [9.8, 0.022, 1.8, 0.09, 12.7], "250 to 300": [8.0, 0.028, 1.8, 0.08, 22.2], "300 to 350": [5.7, 0.022, 0.9, 0.06, 14.9], "350 to 400": [4.7, 0.013, 0.4, 0.05, 11.8], "400 to 450": [0.6, 0.003, 0.0, 0.03, 1.3]}}, "dielectric_response": {"method": "Perturbation theory in r²SCAN+rVV10 by our DFT code, on one shifted k-point, with the ions' part from the harmonic modes at Γ. One soft mode can dominate that part in a cell, so these are medians over cells 1, 2, 3, 5 and 6.", "known_error": "These weren't checked against measurements, and defect levels in a quenched cell's gap can inflate them. In 99 chalcogenide cells the electronic constant was a median 6% above that of a method in VASP, and the static one 9%. In cells 1, 2, 3, 5 and 6, the program warned that the k-points may be too few for this response.", "electronic_dielectric_constant": 11.3, "static_dielectric_constant": 23.6, "mean_born_charges_e": {"Ge": 2.24, "S": -2.18, "Sb": 1.59, "Se": -1.87}}, "run_times": ["r²SCAN+rVV10 relaxation, perturbation theory with a field and Allen–Feldman sums in our DFT code, 5 runs (96 to 104 atoms): 633 to 1,057 s each on 16 vCPUs (AMD EPYC, Intel Xeon).", "r²SCAN+rVV10 relaxation, perturbation theory and Allen–Feldman sums in our DFT code (104 atoms): 849 s on 16 vCPUs (AMD EPYC)."]}